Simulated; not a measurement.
{"material": "amorphous Ta₀.₈Hf₀.₂O₂.₄ on GaN", "family": "amorphous insulators on GaN and silicon carbide", "design": {"channel": "GaN", "host": "Ta", "guest": "Hf", "share": 0.2, "nitrogen": 0}, "what": "one cell of amorphous Ta₀.₈Hf₀.₂O₂.₄", "formula": "Hf6Ta24O72", "method": "Quenched from the melt with the learned potential PET-MAD, which also gave the vibrations, and relaxed with its cell in r²SCAN (our DFT code). The gap with vibrations is from one snapshot, so its difference from the gap at rest is noisy. A gap is at Γ. It passes over one filled level for every 20 anions, and up to as many empty ones that are spread over fewer than ten atoms. The optical permittivity is from r²SCAN in VASP.", "check_against_measurements": {"summary": "Barriers for holes were compared with 18 photoemission values from three groups, mostly of simple oxides on GaN. A change of insulator within one group's values was 0.63 eV off, against 1.03 eV for predicting no change, but among the metal oxides alone it was hardly better than predicting no change. Barriers for electrons failed the same check (1.6 eV off, no better than no change), and oxynitrides, the interface's own dipole and the other properties are unchecked.", "properties": {"barrier for holes": {"bar": "missed, with an error in a change of 0.63 eV, where 0.5 was allowed and predicting no change gives 1.03", "least_change_taken_as_resolved": "0.65 eV"}}, "failed": {"barrier for electrons": "an error in a change of 1.63 eV, against a bar of 0.50 and 1.60 for predicting no change"}}, "known_limit": "Against 12 measured cases on GaN and SiC, ten of this method's conduction edges were within about 0.8 eV, as often high as low. MgO's was about 3 eV too low, and that of an oxide of Al and Ti 1.5 eV too high. So a change in the barrier for electrons between insulators was no better than predicting none.", "caveats": ["By our own rule, a cell is partly crystallised if its cations' strongest Bragg peak is over half a perfect crystal's. Glassy ones have 0.15 to 0.4 of it, and some lie between.", "The hybrid's gaps of these glasses can miss those of real films by about 2 eV either way. Silica's is 9.9 eV against a measured 8.9 (Afanas'ev and Stesmans, 2000), and MgO's barriers on GaN are 2.3 eV for holes and 0.1 for electrons, against a measured 1.2 and 2.8 (Supardan and colleagues, 2019)."], "quench_ps": 14.1, "partly_crystallised": false, "density_g_cm3": 6.962, "optical_permittivity_zz": 3.793, "gap_ev": {"r2scan": 4.007, "hse06": 5.086, "dielectric_dependent_pbe0": 5.983, "dielectric_dependent_pbe0_with_vibrations": 5.614}, "cations": {"Hf": {"anions_around": 6.333, "median_bond_angstrom": 2.112}, "Ta": {"anions_around": 5.667, "median_bond_angstrom": 1.958}}, "largest_force_left_ev_angstrom": 0.069, "structure_from_learned_potential": {"lattice_angstrom": [[11.598, 0.0, 0.0], [0.0, 11.598, 0.0], [0.0, 0.0, 11.598]], "sites_fractional": [["O", 0.2507, 0.785, 0.7597], ["Ta", 0.1894, 0.6822, 0.1678], ["Ta", 0.6533, 0.1068, 0.4933], ["Ta", 0.4657, 0.8383, 0.4479], ["O", 0.4686, 0.0504, 0.1419], ["O", 0.6536, 0.0219, 0.6311], ["O", 0.1341, 0.023, 0.8731], ["Ta", 0.8235, 0.0547, 0.9787], ["Hf", 0.6469, 0.3953, 0.6702], ["O", 0.8097, 0.7033, 0.59], ["O", 0.1773, 0.4931, 0.8452], ["O", 0.9844, 0.5878, 0.4451], ["Ta", 0.0252, 0.4339, 0.8752], ["Ta", 0.3334, 0.4421, 0.7544], ["O", 0.7957, 0.5895, 0.0995], ["O", 0.6241, 0.4051, 0.3339], ["O", 0.8052, 0.5342, 0.3258], ["O", 0.5761, 0.8733, 0.0444], ["Ta", 0.4408, 0.5783, 0.0283], ["O", 0.5016, 0.0514, 0.4545], ["Ta", 0.142, 0.6524, 0.7472], ["Hf", 0.1509, 0.9605, 0.0316], ["O", 0.8826, 0.9158, 0.6091], ["O", 0.4596, 0.7124, 0.1122], ["O", 0.2402, 0.5472, 0.2569], ["O", 0.915, 0.8558, 0.3571], ["O", 0.8313, 0.4488, 0.575], ["O", 0.0423, 0.4143, 0.0363], ["O", 0.0131, 0.5264, 0.7177], ["Ta", 0.7213, 0.5753, 0.9386], ["O", 0.2847, 0.8146, 0.2089], ["O", 0.7505, 0.3531, 0.1607], ["Ta", 0.1979, 0.9159, 0.3451], ["O", 0.0274, 0.6116, 0.1632], ["O", 0.4013, 0.2521, 0.2783], ["O", 0.0509, 0.6921, 0.8733], ["O", 0.8943, 0.096, 0.8339], ["Ta", 0.0903, 0.2578, 0.0832], ["O", 0.0547, 0.7113, 0.6269], ["O", 0.9046, 0.0763, 0.3089], ["O", 0.478, 0.3976, 0.6899], ["O", 0.6645, 0.2776, 0.52], ["Ta", 0.1722, 0.1557, 0.787], ["O", 0.4056, 0.5099, 0.882], ["O", 0.7226, 0.9609, 0.901], ["O", 0.7809, 0.732, 0.9294], ["Hf", 0.9295, 0.01, 0.4727], ["O", 0.179, 0.321, 0.2101], ["O", 0.2707, 0.5598, 0.6646], ["Hf", 0.9496, 0.6901, 0.0199], ["O", 0.8954, 0.5364, 0.9211], ["O", 0.8865, 0.7843, 0.1599], ["Ta", 0.46, 0.1046, 0.2906], ["O", 0.478, 0.8868, 0.8429], ["O", 0.0992, 0.9835, 0.4521], ["O", 0.0908, 0.9617, 0.2096], ["O", 0.0581, 0.1666, 0.6815], ["O", 0.1831, 0.1265, 0.074], ["O", 0.573, 0.6662, 0.9193], ["Ta", 0.9234, 0.943, 0.2076], ["O", 0.7277, 0.2551, 0.7338], ["O", 0.6251, 0.8118, 0.4828], ["O", 0.1066, 0.2622, 0.9072], ["O", 0.6635, 0.8096, 0.733], ["O", 0.6061, 0.5006, 0.0437], ["Ta", 0.7294, 0.865, 0.5978], ["Ta", 0.6969, 0.4965, 0.1947], ["Ta", 0.7628, 0.3989, 0.4285], ["O", 0.7454, 0.1813, 0.0275], ["O", 0.3197, 0.9163, 0.016], ["O", 0.2787, 0.6189, 0.0428], ["Hf", 0.7835, 0.1867, 0.2096], ["O", 0.935, 0.3351, 0.7849], ["O", 0.9614, 0.9668, 0.0325], ["Ta", 0.5196, 0.5366, 0.406], ["O", 0.7828, 0.0091, 0.1456], ["Ta", 0.8779, 0.2004, 0.7151], ["O", 0.2981, 0.8441, 0.4485], ["O", 0.8402, 0.2865, 0.3551], ["Ta", 0.6272, 0.8275, 0.8947], ["O", 0.8628, 0.1506, 0.5591], ["O", 0.3898, 0.4426, 0.3965], ["Ta", 0.435, 0.8815, 0.1254], ["O", 0.3044, 0.0363, 0.3141], ["O", 0.6225, 0.5067, 0.529], ["O", 0.7493, 0.9891, 0.4423], ["O", 0.406, 0.4458, 0.1275], ["O", 0.6986, 0.4948, 0.8012], ["O", 0.4393, 0.8817, 0.6108], ["Ta", 0.9279, 0.5984, 0.592], ["O", 0.5741, 0.5957, 0.2657], ["O", 0.2706, 0.2925, 0.7554], ["O", 0.6326, 0.1469, 0.3072], ["Ta", 0.3147, 0.4008, 0.251], ["Ta", 0.3573, 0.9055, 0.7417], ["Hf", 0.9513, 0.6869, 0.3059], ["O", 0.302, 0.0565, 0.7308], ["O", 0.1118, 0.7525, 0.314], ["O", 0.1047, 0.7836, 0.0588], ["O", 0.4482, 0.6769, 0.4468], ["O", 0.9504, 0.1966, 0.1216], ["O", 0.4834, 0.8912, 0.2934]]}, "structure_after_r2scan": {"lattice_angstrom": [[11.388, -0.078, 0.032], [-0.078, 11.423, -0.035], [0.032, -0.035, 12.039]], "sites_fractional": [["O", 0.2543, 0.786, 0.7719], ["Ta", 0.1915, 0.6774, 0.1679], ["Ta", 0.658, 0.1099, 0.4963], ["Ta", 0.4666, 0.8445, 0.45], ["O", 0.4818, 0.048, 0.1497], ["O", 0.6554, 0.0269, 0.6306], ["O", 0.1363, 0.016, 0.8771], ["Ta", 0.8257, 0.0649, 0.989], ["Hf", 0.6505, 0.4062, 0.6611], ["O", 0.8088, 0.705, 0.599], ["O", 0.1751, 0.491, 0.8425], ["O", 0.985, 0.601, 0.4495], ["Ta", 0.0221, 0.4299, 0.8672], ["Ta", 0.3353, 0.4387, 0.7551], ["O", 0.7998, 0.5864, 0.0944], ["O", 0.6267, 0.4083, 0.3317], ["O", 0.8099, 0.5432, 0.3193], ["O", 0.5778, 0.868, 0.0457], ["Ta", 0.438, 0.5732, 0.0255], ["O", 0.5032, 0.0477, 0.4552], ["Ta", 0.1423, 0.6533, 0.7546], ["Hf", 0.1526, 0.9605, 0.0334], ["O", 0.8836, 0.9224, 0.6047], ["O", 0.4606, 0.7046, 0.1139], ["O", 0.2437, 0.5462, 0.2528], ["O", 0.9122, 0.8569, 0.3536], ["O", 0.8288, 0.4558, 0.57], ["O", 0.0444, 0.4177, 0.025], ["O", 0.0106, 0.5282, 0.7175], ["Ta", 0.7179, 0.5695, 0.9361], ["O", 0.2904, 0.8091, 0.214], ["O", 0.7557, 0.3544, 0.1658], ["Ta", 0.1964, 0.912, 0.3418], ["O", 0.0273, 0.6074, 0.1669], ["O", 0.403, 0.249, 0.2738], ["O", 0.0508, 0.6842, 0.8808], ["O", 0.8812, 0.1127, 0.8441], ["Ta", 0.0875, 0.2613, 0.0734], ["O", 0.0579, 0.7189, 0.6381], ["O", 0.9083, 0.0805, 0.3074], ["O", 0.4781, 0.4012, 0.6829], ["O", 0.6647, 0.2851, 0.5142], ["Ta", 0.1661, 0.1475, 0.7867], ["O", 0.4055, 0.4931, 0.8856], ["O", 0.7303, 0.9591, 0.915], ["O", 0.7803, 0.7279, 0.9327], ["Hf", 0.928, 0.0135, 0.4676], ["O", 0.173, 0.3209, 0.201], ["O", 0.2736, 0.5636, 0.675], ["Hf", 0.95, 0.6839, 0.0257], ["O", 0.8878, 0.5256, 0.9174], ["O", 0.8885, 0.7815, 0.1625], ["Ta", 0.4647, 0.101, 0.2927], ["O", 0.4822, 0.8952, 0.8454], ["O", 0.0989, 0.9874, 0.4428], ["O", 0.0953, 0.9636, 0.2069], ["O", 0.0505, 0.1451, 0.6842], ["O", 0.1849, 0.132, 0.0629], ["O", 0.5662, 0.664, 0.9197], ["Ta", 0.9241, 0.9431, 0.2081], ["O", 0.7213, 0.2596, 0.7228], ["O", 0.6248, 0.81, 0.4942], ["O", 0.0956, 0.2589, 0.9011], ["O", 0.6706, 0.8164, 0.7423], ["O", 0.6064, 0.4982, 0.0456], ["Ta", 0.7283, 0.8653, 0.6059], ["Ta", 0.699, 0.4996, 0.1924], ["Ta", 0.7644, 0.4051, 0.4249], ["O", 0.7298, 0.1781, 0.0431], ["O", 0.3249, 0.9161, 0.031], ["O", 0.2745, 0.6127, 0.0405], ["Hf", 0.7823, 0.1863, 0.2158], ["O", 0.9385, 0.3325, 0.7644], ["O", 0.9608, 0.9668, 0.0382], ["Ta", 0.5172, 0.5389, 0.3997], ["O", 0.7828, 0.0094, 0.1511], ["Ta", 0.8706, 0.1953, 0.7116], ["O", 0.2976, 0.8509, 0.4483], ["O", 0.8459, 0.2938, 0.354], ["Ta", 0.6281, 0.8282, 0.8998], ["O", 0.8562, 0.1538, 0.5543], ["O", 0.386, 0.4411, 0.3875], ["Ta", 0.4406, 0.8771, 0.1342], ["O", 0.3064, 0.034, 0.3094], ["O", 0.6194, 0.5129, 0.5203], ["O", 0.7478, 0.9895, 0.4408], ["O", 0.4046, 0.4398, 0.1243], ["O", 0.6912, 0.5, 0.7971], ["O", 0.4382, 0.8753, 0.6129], ["Ta", 0.9325, 0.6056, 0.5935], ["O", 0.5761, 0.5983, 0.2644], ["O", 0.2642, 0.2887, 0.7537], ["O", 0.6369, 0.1495, 0.3143], ["Ta", 0.3147, 0.3949, 0.2452], ["Ta", 0.3628, 0.9059, 0.7426], ["Hf", 0.9474, 0.6847, 0.3054], ["O", 0.3002, 0.0551, 0.7291], ["O", 0.1128, 0.7519, 0.3104], ["O", 0.1065, 0.781, 0.0617], ["O", 0.4455, 0.6806, 0.4397], ["O", 0.9447, 0.1933, 0.1081], ["O", 0.4916, 0.8897, 0.2977]]}, "run_times": ["r²SCAN and HSE06 on the channel's crystal in our DFT code (4 atoms): 11 s on 16 vCPUs (Intel Xeon).", "melt, quench and vibrations of the glass with PET-MAD, 6 runs (102 atoms): 1,448 to 2,273 s each on 4 vCPUs (AMD EPYC).", "r²SCAN relaxation of the glass in our DFT code, 6 runs (102 atoms): 154 to 651 s each on 16 vCPUs (AMD EPYC, Intel Xeon).", "levels of the glass in our DFT code, once with HSE06 and twice with dielectric-dependent PBE0, 6 runs (102 atoms): 283 to 591 s each on 16 vCPUs (AMD EPYC, Intel Xeon).", "melt and quench of the insulator on the channel with PET-MAD, 10 runs (279 atoms): 979 to 2,187 s each on 16 vCPUs (AMD EPYC, Intel Xeon).", "r²SCAN relaxation of the stack in our DFT code, 10 runs (369 atoms): 374 to 699 s each on 16 vCPUs (AMD EPYC)."]}